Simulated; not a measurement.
{"formula": "TmMoO4", "space_group": "C2/c", "property": "electric field gradients and quadrupole couplings", "method": {"name": "r²SCAN+U (U = 2.7 eV on Mo)", "program": "our DFT code", "known_error": "In our tests on 74 crystals, none a known magnet or with a U, 83 quadrupole couplings lay typically 10% from the measured ones, but small ones can be far off, and in four salts with nearly degenerate d orbitals Fe's Mössbauer splittings were mostly 1.6 to 3 times too large."}, "notes": ["The gradients are for atoms at rest. Vzz is the tensor's principal value of largest size. A coupling is the size of eQVzz/h, for the isotope's tabulated quadrupole moment Q (Stone, IAEA, INDC(NDS)-0833, 2021). A site's number counts its element's sites in the structure's order.", "The gradients are those of the magnetic state, whose order, uneven filling of the orbitals or slight distortion can give a site a gradient or an asymmetry that the structure's symmetry forbids. Where it makes a site's atoms differ, the largest is given. An NQR line leaves out the hyperfine field of that order, which would split it.", "Any hyperfine field from the 4f moments of Tm is left out.", "The remaining notes are on the crystal's structure and ground state.", "Tm is calculated as trivalent, with its 4f electrons held in the core, so their moment and levels are left out. Its PAW file is pslibrary's, regenerated with an added f projector that was set by agreement with VASP.", "Tm's empty 4f level may really lie below the conduction band, and narrow the gap.", "The gap in r²SCAN+U may be too narrow, but a U on Mo or W can also open a gap in a crystal that is really a metal.", "r²SCAN+U can choose the wrong magnetic order, or give one to a crystal that really has none.", "A U can give moments to a compound with one d electron that really has none, as it does the metal SrVO₃, and VO₂, whose ions really pair."], "caution": "Some of these results are doubtful; see the notes after them.", "values": {"sites": {"Tm": {"Vzz_1e21_V_per_m2": null}, "Mo": {"Vzz_1e21_V_per_m2": 2.84, "asymmetry": 0.76, "isotope": "95Mo", "quadrupole_coupling_size_MHz": 1.51, "highest_NQR_line_MHz": 0.416}, "O1": {"Vzz_1e21_V_per_m2": -4.14, "asymmetry": 0.67, "Vzz_axis": "at 88° to its shortest bond (to Mo)", "isotope": "17O", "quadrupole_coupling_size_MHz": 2.56, "highest_NQR_line_MHz": 0.715}, "O2": {"Vzz_1e21_V_per_m2": 3.7, "asymmetry": 0.83, "Vzz_axis": "towards a neighbouring Mo", "isotope": "17O", "quadrupole_coupling_size_MHz": 2.29, "highest_NQR_line_MHz": 0.624}}}, "structure": {"cell": {"a": 6.888, "b": 10.837, "c": 5.03, "beta": 131.35}, "sites": [["Tm", "4e", 0, 0.1314, 0.25], ["Mo", "4e", 0, 0.6018, 0.25], ["O", "8f", 0.1503, 0.2921, 0.6424], ["O", "8f", 0.2458, 0.4666, 0.2121]], "relaxed_in": "r²SCAN+U (U = 2.7 eV on Mo)", "starting_structure": "a calculated one from the Alexandria database"}, "ground_state": {"method": "r²SCAN+U", "program": "our DFT code", "energy_above_hull_meV_per_atom": 0, "magnetic_order_without_4f_moments": "antiferromagnetic"}, "notes_on_the_results": {"notes": ["In 10²¹ V/m², Vzz comes out as −7.94 (asymmetry 0.90) at Tm. That isn't given as a value, since the 4f electrons are frozen as a round shell, which leaves out their own gradient.", "By Löwdin's projections, O1's p orbital along the axis of Vzz holds 1.71 electrons, and the two across it 1.60 each on average; O2's p orbital along the axis of Vzz holds 1.57 electrons, and the two across it 1.69 each on average. These counts move charge from anions to cations, so they compare only between sites with like neighbours, and to about 0.03 electron. In our tests an imbalance of under 0.2 electron followed the gradient poorly.", "Where the asymmetry is near 1, Vzz's sign and axis say little.", "The remaining notes are on the crystal's structure and ground state.", "The electrons with a U may settle in several states, and this is the lowest that a search found in this cell.", "A U works against bonds between atoms of Mo or W, and favours moments in their place. In this crystal, atoms of Mo or W have moments, and their polyhedra share edges or faces. Not all such neighbours really bond. But if these do, their moments, their couplings and the gap may be false, and a form with shorter bonds may be more stable. An oxide may also seem much more stable than it is: of 36 with such moments, the U lowered the energy above the hull in 28, and by over 100 meV per atom in 11."]}, "run_times": {"this_property": ["Our DFT code, r²SCAN+U single point with electric field gradients (24 atoms, 144 k-points, spin-polarised): 34 s on 16 vCPUs (Intel Xeon).", "Our DFT code, r²SCAN+U single point (24 atoms, 144 k-points, spin-polarised): 69 s on 16 vCPUs (Intel Xeon).", "Together these used 27 vCPU-minutes."]}}